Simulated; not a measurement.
{"formula": "Ni6Al2B", "space_group": "Fm-3m", "property": "optical response and colour of a metal", "method": {"name": "r²SCAN", "program": "dft", "known_error": "In our tests on 21 metals, its reflectance near 633 nm missed the measured one by 4 percentage points in the median, but by 19 to 28 in copper, TiN and AuAl₂, and in an earlier test by 38 in VN."}, "notes": ["The spectrum is that of independent particles, without local fields or spin–orbit coupling. The free electrons' damping isn't calculated, but taken as 0.1 eV. The transitions between bands are smeared by 0.1 eV, and their lifetimes, which would smooth peaks and dips, are left out.", "A reflectance is a flat surface's at normal incidence, and the colour is that of its mirror reflection in daylight. They and ε are means over polarisations. The film is free-standing and has that mean ε, and the sunlight is AM1.5G. The sphere is far smaller than the wavelength, and a value for a range is a mean over photon energy.", "The lowest plasmon is taken as the first energy at which ε₁ rises through zero with an ε₂ under 2, or under 5 if that zero is sharp. The strongest peak of energy loss can lie far higher. Over 8 eV ε₁ often grazes zero, so the plasmon can be many eV wide, and another zero could have counted. Its energy hasn't been tested against measurement."], "structure": {"cell": {"a": 7.259}, "sites": [["Ni", "24e", 0.26, 0, 0], ["Al", "8c", 0.25, 0.25, 0.25], ["B", "4a", 0, 0, 0]], "relaxed_in": "r²SCAN", "starting_structure": "a calculated one from the Alexandria database"}, "values": {"unscreened_plasma_energy_of_free_electrons_eV": 3.52, "lowest_plasmon_eV": 18.31, "interband_onset_eV": null, "reflectance_percent": {"450 nm": 47, "550 nm": 56, "633 nm": 65, "650 nm": 66}, "permittivity_at_633_nm": {"ε1": -10, "ε2": 17}, "interband_ε2": {"0.5 eV": 20, "0.75 eV": 49, "1 eV": 66, "1.25 eV": 50, "1.5 eV": 27, "2 eV": 16, "3 eV": 8.4, "5 eV": 7.0}, "plasmonic_quality_−ε1/ε2_at_633_nm": 0.6, "colour_CIELAB": {"L*": 80, "a*": 4, "b*": 10, "C*": 11}, "sunlight_absorbed_by_an_opaque_piece_percent": 39, "daylight_through_a_10_nm_film_percent": 33, "absorption_of_a_small_sphere_in_water_um2_per_um3": {"400 to 700 nm": 23, "700 to 1350 nm": 3.9}, "mean_interband_ε2_from_800_to_2500_nm": 46}, "ground_state": {"method": "r²SCAN", "program": "dft", "energy_above_hull_meV_per_atom": 13, "magnetic_order": "none"}, "notes_on_the_results": {"notes": ["The mean ε₁ first rises through zero at 0.50 eV, but with an ε₂ of 29 that is too damped to count as a plasmon. The lowest zero that is sharp, or has little loss, is the plasmon at 18.31 eV.", "Up to 8 eV, the mean ε₂ of the transitions between bands has local peaks of 66 at 1.0 eV, 9.8 at 4.2 eV and 11 at 6.0 eV. It is already over 1 at 0.3 eV, the lowest energy that is looked at, so no onset is given. A clear window, in which it stays under 1 just above the plasmon, is looked for only where the plasmon lies under 5 eV.", "Between 0.5 and 5 eV, a small sphere of it in water absorbs with its most prominent peak at 3.24 eV, where its cross-section for each volume is 43 μm² per μm³ and ε is −0.58 + 6.7i. The sphere's plasmon needs ε₁ near −3.5 and a small ε₂."]}, "run_times": {"this_property": ["r²SCAN single point with independent-particle optics (9 atoms, 9×9×9 k-mesh, 125 bands, k·p interpolation between the k-points): 58 s on 4 vCPUs (AMD EPYC)."]}}